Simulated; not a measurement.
{"formula": "Ca3Zn4In2", "space_group": "C2/m", "property": "Bader charges", "method": {"name": "r²SCAN, with Bader's analysis of the density", "program": "our DFT code", "known_error": "In our tests on over 100 crystals, our DFT code's and VASP's mean charges of an element differed by 0.01 e in the median, and by about 0.3 e at most, in perchlorates, where our DFT code's match a calculation with all the electrons."}, "notes": ["Sites are numbered by element in the order of the structure's list, and are given only where an element's atoms differ by 0.05 e or more.", "A Bader charge is not an oxidation state: in a salt it's usually smaller, and in an alloy it also counts how the atoms share the space.", "Our own script averages the atoms' charges, and gives any maximum of the density on a bond between two like atoms of a non-metal or metalloid to those atoms.", "Electrons between the atoms, as in an electride, count as an atom's unless the density has a maximum there."], "structure": {"cell": {"a": 10.972, "b": 4.628, "c": 8.861, "beta": 113.18}, "sites": [["Ca", "2a", 0, 0, 0], ["Ca", "4i", 0.3464, 0, 0.32], ["Zn", "4i", 0.0738, 0, 0.4157], ["Zn", "4i", 0.2756, 0, 0.9492], ["In", "4i", 0.3671, 0, 0.7034]], "relaxed_in": "r²SCAN", "starting_structure": "a calculated one from the Alexandria database"}, "values": {"mean_charges_e": {"Ca": 1.36, "Zn": -0.61, "In": -0.82}, "charges_of_unlike_sites_e": {"Zn1": -0.56, "Zn2": -0.66}, "mean_basin_volumes_Å3": {"Ca": 14.8, "Zn": 24.6, "In": 32.1}}, "ground_state": {"method": "r²SCAN", "program": "our DFT code", "energy_above_hull_meV_per_atom": 20, "magnetic_order": "none"}, "run_times": {"this_property": ["Our DFT code, r²SCAN single point with Bader charges (9 atoms, 480 k-points): 14 s on 16 vCPUs (AMD EPYC)."]}}